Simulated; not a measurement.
{"formula": "IrPdPt", "space_group": "P3m1", "property": "Mössbauer parameters", "of": {"nucleus": "193Ir"}, "method": {"name": "r²SCAN", "program": "dft", "known_error": "These runs use's own PAW data, which differ from the ground state's."}, "notes": ["Spin–orbit coupling is left out, which can move the gradients at and beside Ir and Pt. In our tests it moved some heavy elements' by next to nothing, and Bi's in Bi₂Se₃ by over half."], "structure": {"cell": {"a": 2.755, "c": 6.727}, "sites": [["Ir", "1a", 0, 0, 0], ["Pd", "1b", "1/3", "2/3", 0.3271], ["Pt", "1c", "2/3", "1/3", 0.6683]], "relaxed_in": "r²SCAN", "starting_structure": "a calculated one from the Alexandria database"}, "values": {"sites": {"Ir": {"isomer_shift_mm_per_s": -0.11, "quadrupole_splitting_mm_per_s": 0.56, "Vzz_1e21_V_per_m2": 3.6, "asymmetry": 0, "Vzz_axis": "along c"}}}, "ground_state": {"method": "r²SCAN", "program": "dft", "energy_above_hull_meV_per_atom": 94, "magnetic_order": "none"}, "notes_on_the_results": {"notes": ["The parameters are for atoms at rest. Velocities are for the γ ray of 73 keV. The splitting has the sign of eQVzz, for the ground level's tabulated quadrupole moment Q of +751 mb (Stone, IAEA, INDC(NDS)-0833, 2021).", "At Ir, a coarser mesh of k-points changes the quadrupole splitting by 0.05 mm/s.", "By Löwdin's projections in the DFT code, Ir's d orbitals hold 7.87 electrons, and dxy + dx²−y² − (dxz + dyz)/2 − dz² is −0.03, with z along the axis of Vzz. These counts move charge from anions to cations, so they compare only between sites with like neighbours, and to about 0.03 electron. A positive imbalance makes Vzz more positive, but uneven p orbitals, which aren't counted, often outweigh it.", "The isomer shift is against Ir metal, from the density at the nucleus by a straight line that is fitted to the measured shifts of 7 sites. So few sites make the known error itself unsure, and five of them are complex ions, which we calculated in salts of our own choice."]}, "run_times": {"this_property": ["r²SCAN single point with electric field gradients (3 atoms, 24,696 k-points): 3.9 min on 4 vCPUs (Intel Xeon).", "r²SCAN single point with electric field gradients on a coarser k-mesh as a check (3 atoms, 9,000 k-points): 38 s on 4 vCPUs (Intel Xeon).", "r²SCAN single point (3 atoms, 4,608 k-points): 41 s on 4 vCPUs (Intel Xeon).", "Together these used 21 vCPU-minutes."]}}